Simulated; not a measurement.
{"formula": "Ca2MgPd2", "space_group": "Immm", "property": "Raman spectrum", "method": {"name": "harmonic modes at Γ, from force constants by perturbation theory in r²SCAN", "program": "The DFT code, with our own scripts for the modes and their symmetries", "known_error": "In our tests on 8 metals, half of 23 measured Raman lines were met within 2.1%, but three were 13 to 15% off."}, "notes": ["The lines' areas aren't calculated.", "The k-points can move a metal's low modes far: in our tests a denser mesh raised one by half in one metal, and made a large imaginary one real in another."], "caution": "Some of these results are doubtful; see the notes after them.", "structure": {"cell": {"a": 4.31, "b": 5.911, "c": 8.889}, "sites": [["Ca", "4i", 0, 0, 0.3003], ["Mg", "2b", 0, 0.5, 0.5], ["Pd", "4g", 0, 0.2654, 0]], "relaxed_in": "r²SCAN", "starting_structure": "a calculated one from the Materials Project"}, "values": {"lines_allowed_by_symmetry": 6, "strongest_line_cm-1": null, "strongest_line_percent_of_area": null, "strongest_line_efficiency_1e-9_per_cm_per_sr": null, "total_efficiency_1e-9_per_cm_per_sr": null, "lines": [{"frequency_cm-1": 95, "symmetry": "B3g", "kinetic_energy_and_motion": "Pd 100%"}, {"frequency_cm-1": 113, "symmetry": "B1g", "kinetic_energy_and_motion": "Pd 100%"}, {"frequency_cm-1": 124, "symmetry": "Ag", "kinetic_energy_and_motion": "Pd 91%"}, {"frequency_cm-1": 166, "symmetry": "B2g", "kinetic_energy_and_motion": "Ca 100%"}, {"frequency_cm-1": 182, "symmetry": "B3g", "kinetic_energy_and_motion": "Ca 100%"}, {"frequency_cm-1": 198, "symmetry": "Ag", "kinetic_energy_and_motion": "Ca 91%"}], "optical_modes_by_where_symmetry_allows_them": {"Raman": "2Ag + B1g + B2g + 2B3g", "infrared": "2B1u + 2B2u + 2B3u"}}, "ground_state": {"method": "r²SCAN", "program": "dft", "energy_above_hull_meV_per_atom": 0, "magnetic_order": "none"}, "notes_on_the_results": {"notes": ["In r²SCAN the crystal has no gap, so any laser would be in resonance.", "A separate calculation of its harmonic spectrum, by frozen waves, found no imaginary mode at its own wavevectors."]}, "run_times": {"this_property": ["r²SCAN DFPT Γ-point phonons with their ground state (5 atoms, 864 k-points): 4.3 min on 16 vCPUs (AMD EPYC)."]}}